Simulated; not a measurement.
{"formula": "YSeF", "space_group": "Cmcm", "property": "band gap", "method": {"name": "HSE06, without phonons or spin–orbit coupling, but for the values that name the coupling", "program": "dft", "known_error": "In our tests on 150 semiconductors to which it gave 1 to 4 eV, HSE06 missed the measured gap by 0.3 eV on average, and was up to about 1 eV too narrow in ionic ones."}, "notes": ["HSE06's band edges were sought on its k-mesh, at points where the ground state's bands lie at or near their edges, and where its own levels pointed to a narrower gap. So a place that symmetry doesn't fix is usually taken from those bands, and is only rough.", "Coordinates of k are in the reciprocal axes of the conventional cell."], "values": {"band_gap_eV": 3.36, "gap_type": "indirect", "valence_top_at": "Γ", "conduction_bottom_at": "near k = (0, 1, 0.43)", "least_direct_gap_eV": 3.83, "least_direct_gap_at": "zone-boundary point k = (0, 1, 0)", "band_gap_with_spin_orbit_eV": 3.32}, "structure": {"cell": {"a": 5.604, "b": 11.467, "c": 4.092}, "sites": [["Y", "4c", 0, 0.1457, 0.25], ["Se", "4c", 0, 0.6685, 0.25], ["F", "4c", 0, 0.9425, 0.25]], "relaxed_in": "r²SCAN", "starting_structure": "a calculated one from the Materials Project"}, "ground_state": {"method": "r²SCAN", "program": "dft", "energy_above_hull_meV_per_atom": 12, "band_gap_eV": 2.84, "magnetic_order": "none"}, "notes_on_the_results": {"notes": ["The gap with spin–orbit coupling is HSE06's, less the 0.04 eV that the coupling takes from the gap in r²SCAN on this structure.", "The remaining notes are on the crystal's structure and ground state.", "The crystal's relaxation began in space group Pnma with 12 atoms in the primitive cell, and ended within 0.03 Å of the higher symmetry of space group Cmcm."]}, "run_times": {"this_property": ["HSE06 single point with band energies (6 atoms, 64 k-points, bands at 1 k-point): 15 s on 16 vCPUs (AMD EPYC).", "r²SCAN+SOC single point with band energies (6 atoms, 64 k-points, with a search for the band edges over many further k-points): 12 s on 16 vCPUs (AMD EPYC).", "Together these used 7.2 vCPU-minutes.", "Of these, the runs added for a study of the band edges with spin–orbit coupling (methods run: r²SCAN+SOC) used 3.2 vCPU-minutes.", "A calculation may also rest on runs that weren't added for it."]}}